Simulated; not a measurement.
{"formula": "SrAl2O4", "space_group": "Pnma", "property": "spin–orbit splittings at the band edges", "method": {"name": "r²SCAN with spin–orbit coupling", "program": "dft", "known_error": "In our tests on 11 semiconductors with no atom heavier than tellurium, r²SCAN's split-off energies were typically 5% under the measured ones (in Carrier and Wei, arXiv:cond-mat/0403409), while its gaps are usually too narrow, and its spin splittings have had only one test against measurement (Sakano et al., arXiv:1205.3005)."}, "notes": ["The bands, and so the gap, were made self-consistent with spin–orbit coupling, with no atom moved.", "The crystal has an inversion, which with time reversal keeps every level twofold, so no band's spins are split.", "The remaining notes are on the crystal's structure and ground state.", "The gap in r²SCAN is typically 20 to 30% too narrow, by our tests."], "caution": "The crystal's structure or ground state is in some doubt; see the notes after the results.", "structure": {"cell": {"a": 9.231, "b": 2.906, "c": 10.6}, "sites": [["Sr", "4c", 0.243, 0.25, 0.1575], ["Al", "4c", 0.0635, 0.25, 0.3936], ["Al", "4c", 0.0783, 0.25, 0.8989], ["O", "4c", 0.0692, 0.25, 0.5726], ["O", "4c", 0.2989, 0.25, 0.8569], ["O", "4c", 0.3902, 0.25, 0.5147], ["O", "4c", 0.4743, 0.25, 0.2863]], "relaxed_in": "r²SCAN", "starting_structure": "a guess, made by putting other elements into a known structure and scaling its cell"}, "values": {"r²SCAN_gap_without_the_coupling_eV": 5.18, "r²SCAN_gap_with_the_coupling_eV": 5.18, "valence_top_at": "Γ", "conduction_bottom_at": "Γ", "valence_spin_splitting_meV": 0, "valence_spin_splitting_coefficient_α_eV_Å": 0, "conduction_spin_splitting_meV": 0, "conduction_spin_splitting_coefficient_α_eV_Å": 0}, "measured": ["Measured on SrAl2O4 (P21): optical gap 6.5 eV (onset of fundamental absorption in VUV spectra)."], "ground_state": {"method": "r²SCAN", "program": "dft", "energy_above_hull_meV_per_atom": 162, "magnetic_order": "none"}, "notes_on_the_results": {"notes": ["Without the coupling, neither edge is a threefold level that lies clear of the other bands, so no split-off energy is given.", "The remaining notes are on the crystal's structure and ground state.", "The crystal lies 162 meV per atom above another structure of this formula, a measured one (COD 2002284) in space group P2_1."]}, "run_times": {"this_property": ["r²SCAN+SOC single point with band energies (28 atoms, 40 k-points, with a search for the band edges over many further k-points): 18 s on 16 vCPUs (Intel Xeon)."]}}